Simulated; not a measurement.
{"material": "GaN with Lu on 33.3% of the cation sites, as a (0001) film at -2% biaxial strain", "series": ["GaN with 16 X on cation sites, in a cell of 48 formula units, as a film at -2% strain: the element X changes", "GaN with n Lu on cation sites, in a cell of 48 formula units, as a film at -2% strain: the number n changes", "GaN with 16 Lu on cation sites, in a cell of 48 formula units, as a film: the strain changes"], "method": "Plane-wave PAW DFT in our DFT code, with static nuclei, in a neutral periodic cell of 48 formula units, Ga32Lu16N48. Structures were searched with the learned potential PET-MAD, which also proposed the steps, and relaxed on r²SCAN+rVV10's forces at the k-point (¼, ¼, ¼). Values in r²SCAN, PBEsol and LDA are each relaxed again in that functional, on its own lattice, and HSE06's are single points on the r²SCAN+rVV10 structures. Energies, gaps and charges are taken on four k-points that include Γ, after a search for lower electronic states, which also tries spin in the main method, and in the others if the gap is narrow. A gap is between the last filled and the first empty level there, a defect's included. The smooth cutoff is centred at 570 eV, or 510 eV in HSE06. The film is a bulk cell with no surfaces, whose plane is held at this strain from the same composition's stress-free wurtzite phase (positive is tensile). Its height is free. The cations are in one fixed quasi-random arrangement. Coordinations are Hoppe's effective ones, with their weighted bond lengths. The dopants' and vacancies' sites aren't searched again in the reversed state, so it can differ in energy. Uniform reversal is a climbing elastic band on which the columns of atoms along c are held in step. The atoms are otherwise free. A barrier is its top over the starting state. That top wasn't tested for a second unstable direction, so a lower way may lie beside it. The polarisation is half the charge that a reversal moves along c, by Berry phases. Those phases, and the images' and the reversed state's energies, are at (¼, ¼, ¼). The steepest slope is the field along c at which the band's own path would run downhill throughout. Nothing is relaxed in a field, so it only estimates the intrinsic coercive field. Real films switch by nuclei and moving walls, at lower fields. The free path holds no atoms, and its barrier depends on the cell's size. It was searched with PET-MAD, on which its way between the saddles rests. The other methods have only the saddle that is highest in the main one.", "known_errors": ["The checks against measurements give mean differences, for r²SCAN+rVV10 unless another method is named. Our marks were set beforehand. A value's is in brackets, and changes between compositions or stresses have to be within 50% of their size, with 80% going the right way.", "The polarisation, against the remanent one of AlScN, AlBN, AlYN, AlGdN, GaScN and ZnMgO films: 7% off on 15 values (mark 10%); the changes are 37% off; 6 of 6 go the right way. This met our marks.", "The steepest slope of a uniform reversal's energy against its polarisation, in stress-free cells, against alloy films' coercive fields: 4.0 times as large on 9 values (mark 50%). This missed our marks. In clamped AlScN it's 6 times. Films switch by nuclei and moving walls.", "That slope's relative changes, against those of coercive fields: the changes are 39% off; 12 of 14 go the right way. This met our marks.", "Barriers have no measured values. Other dopants weren't checked, nor the effects of vacancies.", "VASP's r²SCAN+rVV10 differs by 1% on 6 barriers (of 228 meV per formula unit on average).", "In undoped crystals, on 24 barriers (of 409 meV per formula unit on average), the differences from the RPA are 3% for r²SCAN+rVV10, 4% for r²SCAN, 8% for PBEsol, 4% for LDA and 2% for HSE06.", "The free path is searched twice, the second time harder, and the lower sound one is kept. ", "Our DFT code warns that the Berry phases' mesh is coarse, but 2×2×4 k-points changed 7 polarisations by 0.2% at most.", "Another quasi-random arrangement of the dopants changed 12 uniform barriers by 4% on average, and 19 meV per formula unit at most."], "starting_state": {"r²SCAN+rVV10": {"a_A": 3.291, "c_A": 5.372, "c_over_a": 1.633, "mean_u": 0.3784, "least_and_most_buckling_of_a_column_A": [0.46, 0.76], "volume_per_cation_site_A3": 25.19, "by_element": {"Ga": {"coordination": 4.0, "bond_A": 1.954, "bader_charge_e": 1.63}, "Lu": {"coordination": 4.0, "bond_A": 2.152, "bader_charge_e": 1.93}, "N": {"coordination": 3.7, "bond_A": 1.997, "bader_charge_e": -1.73}}, "mean_stress_in_the_plane_GPa": -5.6}, "gap_eV": {"r²SCAN+rVV10": 2.56, "HSE06": 3.39}}, "uniform_reversal": {"by the layered hexagonal structure": {"motion": "Each buckled layer flattens, and buckles the other way.", "barrier_meV_per_formula_unit": {"r²SCAN+rVV10": 446.8, "r²SCAN": 434.6, "PBEsol": 424.0, "LDA": 447.4, "HSE06": 447.0}, "polarisation_uC_per_cm2": {"r²SCAN+rVV10": 121.5, "r²SCAN": 121.1, "PBEsol": 121.6, "LDA": 124.1}, "steepest_slope_as_a_field_there_and_back_MV_per_cm": {"r²SCAN+rVV10": [36.4, 38.3], "r²SCAN": [36.0, 38.1], "PBEsol": [34.5, 36.1], "LDA": [36.7, 38.8]}, "reversed_state's_energy_meV_per_formula_unit": {"r²SCAN+rVV10": 2.1, "r²SCAN": 2.2, "PBEsol": 1.9, "LDA": 2.0}, "r²SCAN+rVV10": {"anions'_mean_travel_against_the_cations_A": 1.305, "effective_charge_of_an_anion_over_that_travel_e": -2.93, "images": {"charge_switched_uC_per_cm2": [0.0, 1.6, 7.2, 25.1, 54.6, 88.6, 124.4, 159.3, 191.8, 219.3, 236.9, 242.0, 243.1], "energy_meV_per_formula_unit": [0.0, 4.8, 30.3, 118.5, 277.8, 404.8, 446.8, 404.2, 277.6, 122.7, 29.9, 5.4, 2.1], "largest_force_left_eV_per_A": 0.06}}, "top": {"r²SCAN+rVV10": {"a_A": 3.291, "c_A": 5.398, "c_over_a": 1.64, "mean_u": 0.5033, "least_and_most_buckling_of_a_column_A": [-0.03, 0.0], "volume_per_cation_site_A3": 25.31, "by_element": {"Ga": {"coordination": 3.1, "bond_A": 1.853, "bader_charge_e": 1.62}, "Lu": {"coordination": 4.0, "bond_A": 2.135, "bader_charge_e": 1.94}, "N": {"coordination": 2.9, "bond_A": 1.904, "bader_charge_e": -1.73}}, "mean_stress_in_the_plane_GPa": -19.4}, "gap_eV": {"r²SCAN+rVV10": 1.98, "HSE06": 2.76}}}}, "lowest_free_path_found": {"search": "PET-MAD relaxed 10 paths, towards 1 reversed state. The one that was kept, by its r²SCAN+rVV10 top, began as the route by the layered hexagonal structure, taken by single columns. It has 19 high summits in PET-MAD, of which r²SCAN+rVV10 refined 1.", "barrier_meV_per_formula_unit": {"r²SCAN+rVV10": 77.0, "r²SCAN": 70.4, "PBEsol": 72.1, "LDA": 78.7, "HSE06": 63.0}, "r²SCAN+rVV10": {"barrier_eV_per_cell": 3.7, "barrier_over_the_lowest_uniform_one": 0.17, "columns_at_the_top": {"under a fifth of the way": 10, "on their way": 1, "over four fifths of the way": 13}}, "top": {"r²SCAN+rVV10": {"a_A": 3.291, "c_A": 5.492, "c_over_a": 1.669, "mean_u": 0.5113, "least_and_most_buckling_of_a_column_A": [-0.84, 0.81], "volume_per_cation_site_A3": 25.75, "by_element": {"Ga": {"coordination": 3.9, "bond_A": 1.943, "bader_charge_e": 1.63}, "Lu": {"coordination": 4.0, "bond_A": 2.163, "bader_charge_e": 1.95}, "N": {"coordination": 3.6, "bond_A": 1.989, "bader_charge_e": -1.74}}, "mean_stress_in_the_plane_GPa": -5.9}, "gap_eV": {"r²SCAN+rVV10": 2.25, "HSE06": 3.08}}}, "changes": {"from": "GaN with Lu on 33.3% of the cation sites, as a (0001) film at 0% biaxial strain", "the barrier to uniform reversal by the layered hexagonal structure, in meV per formula unit": {"r²SCAN+rVV10": 104.5, "r²SCAN": 92.5, "PBEsol": 100.5, "LDA": 109.4, "HSE06": 88.5, "methods_agree_on_the_sign": "yes"}, "the barrier on the lowest free path found, in meV per formula unit": {"r²SCAN+rVV10": 3.0, "r²SCAN": 1.6, "PBEsol": 2.3, "LDA": 3.4, "HSE06": -0.4, "methods_agree_on_the_sign": "too close to tell"}, "the polarisation that reverses by the layered hexagonal structure, in μC/cm²": {"r²SCAN+rVV10": 10.0, "r²SCAN": 9.7, "PBEsol": 9.9, "LDA": 10.3, "methods_agree_on_the_sign": "yes"}}, "r²SCAN+rVV10_structure_at_the_top_by_the_layered_hexagonal_structure": {"cell_A": [[9.872, 0.0, 0.0], [0.0, 11.399, 0.0], [0.0, 0.0, 10.795]], "fractional_positions": {"Ga": "0.0002 0.0269 0.9744; 0.1591 0.2540 0.9501; 0.9969 0.1576 0.2491; 0.9857 0.9995 0.4645; 0.1536 0.2537 0.4873; 0.9823 0.1701 0.6800; 0.1542 0.4176 0.7123; 0.0108 0.6844 0.1964; 0.1575 0.9239 0.2477; 0.9814 0.4988 0.4628; 0.0002 0.6673 0.7428; 0.1622 0.9265 0.7078; 0.3302 0.1692 0.2132; 0.4947 0.3974 0.2227; 0.5121 0.2458 0.4814; 0.3373 0.4914 0.9760; 0.5040 0.7317 0.9767; 0.5063 0.9227 0.2336; 0.5124 0.7489 0.4615; 0.5090 0.9115 0.6895; 0.8318 0.2523 0.9831; 0.6674 0.1576 0.1861; 0.6756 0.9960 0.4704; 0.8208 0.2453 0.4443; 0.6780 0.1625 0.7414; 0.8406 0.4157 0.7183; 0.6606 0.5007 0.9865; 0.8365 0.9270 0.1917; 0.6699 0.4982 0.4524; 0.8320 0.7484 0.4680; 0.6898 0.6736 0.7159; 0.8423 0.9232 0.7384", "Lu": "0.1567 0.4058 0.2311; 0.0035 0.4937 0.9724; 0.1871 0.7723 0.9518; 0.1577 0.7511 0.4874; 0.3319 0.0055 0.0015; 0.4963 0.2576 0.9610; 0.3398 0.0145 0.4470; 0.3267 0.1650 0.7170; 0.5186 0.4183 0.7127; 0.3390 0.6600 0.2296; 0.3338 0.4839 0.4745; 0.3467 0.6676 0.7255; 0.6508 0.9879 0.9528; 0.8277 0.4130 0.2185; 0.8418 0.7564 0.9669; 0.6770 0.6720 0.2256", "N": "0.9894 0.9994 0.2455; 0.1650 0.2223 0.2513; 0.9863 0.1659 0.4759; 0.1344 0.4116 0.4413; 0.0000 0.0066 0.6972; 0.1381 0.2595 0.6905; 0.9950 0.1856 0.9571; 0.1882 0.4035 0.0063; 0.9949 0.5257 0.1891; 0.1662 0.7629 0.2299; 0.9771 0.6537 0.5018; 0.1537 0.9312 0.4443; 0.9995 0.4988 0.7509; 0.1587 0.7609 0.7114; 0.0215 0.6705 0.9424; 0.1444 0.9396 0.0152; 0.3401 0.0051 0.2349; 0.4969 0.2385 0.1893; 0.3351 0.1938 0.5041; 0.5290 0.4044 0.5050; 0.3367 0.9801 0.7177; 0.5179 0.2386 0.7539; 0.3118 0.1714 0.9298; 0.5026 0.4374 0.9311; 0.3439 0.4759 0.2645; 0.5030 0.7684 0.2564; 0.3467 0.6689 0.4648; 0.5163 0.9138 0.4882; 0.3170 0.4890 0.6889; 0.5308 0.7477 0.6854; 0.3429 0.6496 0.9914; 0.4681 0.8810 0.9390; 0.6640 0.9942 0.1886; 0.8306 0.2285 0.2304; 0.6615 0.1556 0.4459; 0.8279 0.4102 0.4387; 0.6699 0.9983 0.7377; 0.8239 0.2550 0.7006; 0.6784 0.1656 0.9848; 0.8129 0.4106 0.0015; 0.6399 0.4903 0.2280; 0.8537 0.7685 0.1873; 0.6762 0.6623 0.4399; 0.8305 0.9092 0.4838; 0.6990 0.5158 0.7138; 0.8416 0.7592 0.7515; 0.6638 0.6596 0.0038; 0.8503 0.9387 0.9504"}}, "run_times": ["one route's r²SCAN+rVV10 relaxations and elastic bands in our DFT code, with starts and steps from PET-MAD (96 atoms): 1,642 s on 8 vCPUs (Intel Xeon 6975P-C).", "a search for paths with PET-MAD, and its r²SCAN+rVV10 saddles in our DFT code, 2 runs (96 atoms): 2,009 to 6,394 s each on 16 vCPUs (Intel Xeon 6975P-C, Intel Xeon Platinum 8259CL).", "r²SCAN+rVV10 single points in our DFT code, with a search for lower electronic states and Bader charges (96 atoms): 707 s on 8 vCPUs (AMD EPYC 9755).", "the phases, bands and saddle relaxed again in r²SCAN, in our DFT code, with steps from PET-MAD (96 atoms): 1,288 s on 8 vCPUs (AMD EPYC 9755).", "r²SCAN single points in our DFT code, with a search for lower electronic states (96 atoms): 120 s on 8 vCPUs (AMD EPYC 9755).", "the phases, bands and saddle relaxed again in PBEsol, in our DFT code, with steps from PET-MAD (96 atoms): 663 s on 8 vCPUs (AMD EPYC 9755).", "PBEsol single points in our DFT code, with a search for lower electronic states (96 atoms): 111 s on 8 vCPUs (AMD EPYC 9755).", "the phases, bands and saddle relaxed again in LDA, in our DFT code, with steps from PET-MAD (96 atoms): 791 s on 8 vCPUs (AMD EPYC 9755).", "LDA single points in our DFT code, with a search for lower electronic states (96 atoms): 122 s on 8 vCPUs (AMD EPYC 9755).", "HSE06 single points in our DFT code, with a search for lower electronic states (96 atoms): 39 s on one H100.", "r²SCAN+rVV10 single points in our DFT code, with a search for lower electronic states and Berry phases (96 atoms): 340 s on 8 vCPUs (AMD EPYC 9755).", "r²SCAN single points in our DFT code, with a search for lower electronic states and Berry phases (96 atoms): 255 s on 8 vCPUs (AMD EPYC 9755).", "PBEsol single points in our DFT code, with a search for lower electronic states and Berry phases (96 atoms): 260 s on 8 vCPUs (AMD EPYC 9755).", "LDA single points in our DFT code, with a search for lower electronic states and Berry phases (96 atoms): 253 s on 8 vCPUs (AMD EPYC 9755)."]}